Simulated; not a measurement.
{"formula": "Sr2In5Sn", "space_group": "I4mm", "property": "relaxed structure and formation energy", "method": {"name": "r²SCAN", "program": "dft", "known_error": "On alloys and other crystals with few anions or none in our tests, it missed measured formation enthalpies by 0.05 eV per atom and volumes by 1.5% on average. Its competing phases and elements may have used any of our builds. Put on one zero, their energies agreed within 0.13 meV per atom in nine of ten, but about one magnetic run in fifty ended in another state."}, "notes": ["The values with spin–orbit coupling rest on a further run, with no atom moved. All the others leave it out.", "The hull is built from a list of measured and predicted phases of these elements, in the same method. Most of those were relaxed by a learned potential and then loosely by DFT, which in a few left the potential's cell as it was.", "The states at the Fermi level are averaged over about 0.1 eV.", "A label such as In1 counts that element's sites, in the structure's order.", "The formation energy is relative to fcc Sr (ferromagnetic in r²SCAN, unlike the real metal; the moments lower that metal by about 8 meV per Sr atom), tetragonal In and grey Sn.", "Our list of phases has no other structure of this formula, so none was compared.", "r²SCAN puts grey tin, the reference for Sn, about 0.1 eV per atom too far below white tin, the metal (against the real difference in Mehl et al., arXiv:2010.07168). So a metal's formation energy can be about 0.1 eV too high for each Sn atom, as our fit to measured intermetallics also finds, with a wide scatter. That changes its energy above the hull only where elemental Sn is a competing phase."], "values": {"formation_energy_eV_per_atom": -0.438, "energy_above_hull_meV_per_atom": 54, "cohesive_energy_eV_per_atom": 2.79, "band_gap_eV": 0.0, "states_at_fermi_level_per_eV_per_atom": 0.35, "unenhanced_sommerfeld_coefficient_mJ_per_K2_per_mol_of_atoms": 0.82, "density_g_per_cm3": 6.02, "volume_Å3_per_atom": 29.93, "magnetic_order": "none", "formation_energy_with_spin_orbit_eV_per_atom": -0.442, "band_gap_with_spin_orbit_eV": 0.0, "states_at_fermi_level_with_spin_orbit_per_eV_per_atom": 0.35, "dimensions_of_bonding": 3, "is_polar": true, "nearest_neighbours_Å": {"In–In": 2.99, "In–Sn": 3.08, "Sr–Sn": 3.44}, "neighbours": {"Sr": "2 Sn at 3.44 Å and 10 In (2 at 3.44, 4 at 3.61 and 4 at 3.65 Å)", "In1": "4 In at 3.04 Å, 4 Sr at 3.44 Å and 1 Sn at 3.48 Å", "In2": "5 In (2 at 2.99, 1 at 3.04 and 2 at 3.56 Å), 1 Sn at 3.08 Å and 4 Sr (2 at 3.61 and 2 at 3.65 Å)", "Sn": "5 In (4 at 3.08 and 1 at 3.48 Å) and 4 Sr at 3.44 Å"}, "lowest_mixture_of_other_formulas": [{"formula": "SrIn4", "space_group": "I4/mmm", "share_of_atoms": 0.625, "formation_energy_eV_per_atom": -0.407, "structure_is_from": "the Materials Project"}, {"formula": "SrInSn", "space_group": "P6_3/mmc", "share_of_atoms": 0.375, "formation_energy_eV_per_atom": -0.633, "structure_is_by_analogy": true}], "energy_above_that_mixture_meV_per_atom": 54}, "structure": {"cell": {"a": 6.553, "c": 11.15}, "sites": [["Sr", "4b", 0, 0.5, 0], ["In", "2a", 0, 0, 0.0945], ["In", "8c", 0.2284, 0.2284, 0.7479], ["Sn", "2a", 0, 0, 0.4068]], "relaxed_in": "r²SCAN", "before_relaxation": {"source": "a calculated one from the Alexandria database", "space_group": "I4mm", "cell": {"a": 6.67, "c": 10.723}, "sites": [["Sr", "4b", 0, 0.5, 0], ["In", "2a", 0, 0, 0.0782], ["In", "8c", 0.2312, 0.2312, 0.7487], ["Sn", "2a", 0, 0, 0.4245]]}}, "notes_on_the_results": {"notes": ["DFT reaches this structure both by itself and after a learned potential has taken the relaxation's first steps. No distortion of lower symmetry was looked for, except any that an order of spins or orbitals brings, so the crystal may be unstable against one.", "The relaxed crystal is itself among the listed phases, one from Alexandria.", "No moments survive from a start with parallel spins."]}, "run_times": {"relaxation_and_ground_state": ["The learned potential PET-MAD, first guess at the structure, which DFT may not use (8 atoms): 14 s on 4 vCPUs (AMD EPYC).", "r²SCAN single point, 5 runs (8 atoms): from 11 s (128 k-points, light settings) to 24 s (432 k-points) on 4 vCPUs (AMD EPYC), summing to 85 s.", "r²SCAN relaxation, 3 runs (8 atoms): from 13 s (75 k-points, 2 steps) to 34 s (200 k-points, 5 steps) on 4 vCPUs (AMD EPYC), summing to 69 s.", "r²SCAN relaxation (8 atoms, 432 k-points, 5 steps): 16 s on 16 vCPUs (AMD EPYC).", "r²SCAN single point with band energies (8 atoms, 200 k-points, bands at 90 k-points): 37 s on 4 vCPUs (AMD EPYC).", "r²SCAN single point with density of states (8 atoms, 75 k-points, 600-point k-mesh for the density of states): 24 s on 4 vCPUs (AMD EPYC).", "r²SCAN+SOC single point with density of states (8 atoms, 75 k-points, 600-point k-mesh for the density of states): 26 s on 16 vCPUs (AMD EPYC).", "Together these used 26 vCPU-minutes."]}}